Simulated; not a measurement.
{"formula": "Hf5Zn4Al", "space_group": "P4/mmm", "property": "relaxed structure and formation energy", "method": {"name": "r²SCAN", "program": "dft", "known_error": "On alloys and other crystals with few anions or none in our tests, it missed measured formation enthalpies by 0.05 eV per atom and volumes by 1.5% on average. Its competing phases and elements may have used any of our builds. Put on one zero, their energies agreed within 0.13 meV per atom in nine of ten, but about one magnetic run in fifty ended in another state."}, "notes": ["The values with spin–orbit coupling rest on a further run, with no atom moved. All the others leave it out.", "The hull is built from a list of measured and predicted phases of these elements, in the same method. Most of those were relaxed by a learned potential and then loosely by DFT, which in a few left the potential's cell as it was.", "In our tests the cohesive energies of 22 transition metals missed by 0.4 eV per atom on average, and a compound carries its elements' errors in proportion.", "The states at the Fermi level are averaged over about 0.1 eV.", "A label such as Hf1 counts that element's sites, in the structure's order.", "The formation energy is relative to hcp Hf, hcp Zn and fcc Al.", "Our list of phases has no other structure of this formula, so none was compared."], "structure": {"cell": {"a": 3.241, "c": 16.982}, "sites": [["Hf", "1a", 0, 0, 0], ["Hf", "2g", 0, 0, 0.1964], ["Hf", "2g", 0, 0, 0.3946], ["Zn", "2h", 0.5, 0.5, 0.0979], ["Zn", "2h", 0.5, 0.5, 0.2931], ["Al", "1d", 0.5, 0.5, 0.5]], "relaxed_in": "r²SCAN", "before_relaxation": {"source": "a calculated one from the Alexandria database", "space_group": "P4/mmm", "cell": {"a": 3.224, "c": 17.501}, "sites": [["Hf", "1a", 0, 0, 0], ["Hf", "2g", 0, 0, 0.196], ["Hf", "2g", 0, 0, 0.3944], ["Zn", "2h", 0.5, 0.5, 0.0976], ["Zn", "2h", 0.5, 0.5, 0.2933], ["Al", "1d", 0.5, 0.5, 0.5]]}}, "values": {"formation_energy_eV_per_atom": -0.242, "energy_above_hull_meV_per_atom": 55, "cohesive_energy_eV_per_atom": 4.37, "band_gap_eV": 0.0, "states_at_fermi_level_per_eV_per_atom": 0.36, "unenhanced_sommerfeld_coefficient_mJ_per_K2_per_mol_of_atoms": 0.85, "density_g_per_cm3": 11.0, "volume_Å3_per_atom": 17.83, "magnetic_order": "none", "formation_energy_with_spin_orbit_eV_per_atom": -0.244, "band_gap_with_spin_orbit_eV": 0.0, "states_at_fermi_level_with_spin_orbit_per_eV_per_atom": 0.37, "dimensions_of_bonding": 3, "is_polar": false, "nearest_neighbours_Å": {"Hf–Zn": 2.82, "Hf–Al": 2.91}, "neighbours": {"Hf1": "8 Zn at 2.83 Å and 6 Hf (4 at 3.24 and 2 at 3.34 Å)", "Hf2": "8 Zn (4 at 2.82 and 4 at 2.84 Å) and 6 Hf (4 at 3.24, 1 at 3.34 and 1 at 3.37 Å)", "Hf3": "4 Zn at 2.87 Å, 4 Al at 2.91 Å and 6 Hf (4 at 3.24, 1 at 3.37 and 1 at 3.58 Å)", "Zn1": "8 Hf (4 at 2.83 and 4 at 2.84 Å) and 6 Zn (4 at 3.24, 1 at 3.31 and 1 at 3.32 Å)", "Zn2": "8 Hf (4 at 2.82 and 4 at 2.87 Å) and 5 Zn (4 at 3.24 and 1 at 3.31 Å)", "Al": "8 Hf at 2.91 Å and 4 Al at 3.24 Å"}, "shortest_distances_of_other_pairs_Å": {"Zn–Al": 3.51}, "lowest_mixture_of_other_formulas": [{"formula": "Hf6Zn7", "space_group": "R-3m", "share_of_atoms": 0.704, "formation_energy_eV_per_atom": -0.256, "structure_is_from": "OQMD"}, {"formula": "Hf4Al3", "space_group": "P6/mmm", "share_of_atoms": 0.233, "formation_energy_eV_per_atom": -0.446, "structure_is_from": "the Materials Project"}, {"formula": "Hf2Zn", "space_group": "I4/mmm", "share_of_atoms": 0.062, "formation_energy_eV_per_atom": -0.202, "structure_is_from": "the Materials Project"}], "energy_above_that_mixture_meV_per_atom": 55}, "notes_on_the_results": {"notes": ["DFT reaches this structure both by itself and after a learned potential has taken the relaxation's first steps. No distortion of lower symmetry was looked for, except any that an order of spins or orbitals brings, so the crystal may be unstable against one.", "No lower state came from starting with parallel or opposed spins."]}, "run_times": {"relaxation_and_ground_state": ["The learned potential PET-MAD, first guess at the structure, which DFT may not use (10 atoms): 17 s on 4 vCPUs (AMD EPYC).", "r²SCAN single point, 8 runs (10 atoms): from 14 s (256 k-points, light settings) to 50 s (256 k-points, spin-polarised, light settings) on 4 vCPUs (Intel Xeon), summing to 3.9 min.", "r²SCAN single point, 4 runs (20 atoms, 128 k-points, spin-polarised, light settings): 14 to 17 s each on 16 vCPUs, summing to 61 s.", "r²SCAN relaxation, 3 runs (10 atoms): from 12 s (256 k-points, 4 steps) to 33 s (200 k-points, spin-polarised, 11 steps) on 16 vCPUs (Intel Xeon), summing to 71 s.", "r²SCAN relaxation, 2 runs (10 atoms, 72 k-points, spin-polarised, 6 steps): 38 to 39 s each on 4 vCPUs (Intel Xeon).", "r²SCAN single point with band energies (10 atoms, 288 k-points, bands at 141 k-points): 9 s on 16 vCPUs (AMD EPYC).", "r²SCAN single point with density of states (10 atoms, 98 k-points, 784-point k-mesh for the density of states): 38 s on 4 vCPUs (Intel Xeon).", "r²SCAN+SOC single point with density of states (10 atoms, 98 k-points, 784-point k-mesh for the density of states): 18 s on 16 vCPUs (Intel Xeon).", "Together these used 67 vCPU-minutes."]}}